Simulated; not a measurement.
{"material": "amorphous Sb₂₅Ag₇Se₆₈", "nominal_atomic_percent": {"Ag": 7.0, "Sb": 25.0, "Se": 68.0}, "how_its_cells_were_made": "The learned potential PET-MAD-S 1.6 cooled 6 melts of about 100 atoms (starting temperature 1000 to 1100 K) at 7.8 to 9 K/ps, under 1 GPa and with its pressure corrected to DFT's, to 45% of their starting temperature, and then to 300 K in a few ps. VASP, in r²SCAN+rVV10 without spin, then relaxed each glass's atoms and volume at 0 K. The melts were cooled under a load, which was chosen to bring six trial glasses near their measured densities. So fast a quench leaves more disorder than a real glass has, and the composition may really crystallise or unmix.", "cell": "Number 5 of 6. One cell's values scatter about the glass's.", "atoms_in_the_cell": {"Ag": 7, "Sb": 25, "Se": 68}, "structure": {"method": "A learned potential's quench, last relaxed in r²SCAN+rVV10 by our DFT code.", "cubic_cell_side_angstrom": 14.169, "positions_angstrom": {"Ag": [[6.65, 1.64, 4.03], [8.1, 9.67, 8.2], [9.6, 4.29, 6.34], [2.18, 5.96, 13.76], [3.22, 3.7, 6.84], [1.46, 9.11, 6.95], [1.13, 10.68, 12.2]], "Sb": [[3.87, 0.23, 6.24], [0.64, 11.91, 4.9], [1.89, 0.28, 13.17], [8.95, 7.03, 3.45], [9.56, 5.75, 11.56], [12.92, 4.91, 2.11], [9.95, 0.69, 8.13], [0.07, 13.37, 9.75], [12.34, 10.98, 7.02], [1.3, 2.29, 1.81], [5.53, 3.17, 0.13], [5.6, 6.49, 7.07], [12.63, 1.3, 4.27], [5.14, 4.93, 3.42], [3.1, 11.87, 1.48], [7.53, 3.6, 8.63], [12.93, 9.12, 2.27], [13.45, 7.18, 12.87], [9.42, 9.44, 14.13], [13.72, 6.68, 9.08], [9.94, 1.92, 11.98], [10.99, 7.46, 6.73], [8.85, 12.62, 1.87], [4.35, 1.61, 9.93], [7.2, 12.53, 8.77]], "Se": [[0.12, 10.79, 8.74], [7.64, 10.33, 1.68], [5.49, 7.58, 1.44], [1.41, 5.48, 6.17], [5.74, 12.2, 10.92], [1.98, 6.85, 8.09], [12.2, 13.62, 12.88], [0.31, 4.03, 0.11], [7.1, 5.45, 5.26], [0.25, 6.98, 2.5], [7.46, 8.82, 10.78], [7.31, 10.85, 12.03], [10.95, 5.74, 4.54], [7.7, 3.11, 11.2], [13.46, 9.55, 13.93], [9.15, 8.78, 5.37], [7.14, 11.99, 5.24], [13.36, 4.87, 7.06], [0.33, 3.7, 3.86], [13.62, 1.12, 11.99], [12.33, 12.83, 3.38], [9.26, 12.9, 5.43], [3.52, 12.17, 7.57], [0.98, 8.18, 11.18], [5.29, 7.93, 10.69], [12.97, 1.26, 1.71], [14.14, 4.75, 10.83], [4.36, 9.29, 8.96], [2.42, 1.44, 8.16], [1.71, 0.04, 4.47], [8.2, 6.3, 13.84], [12.14, 13.74, 7.27], [5.29, 8.67, 3.66], [10.32, 2.07, 3.41], [5.82, 9.14, 7.09], [2.3, 5.15, 11.2], [10.92, 11.28, 4.46], [12.71, 11.89, 11.24], [5.95, 6.0, 13.3], [4.71, 0.88, 1.5], [6.13, 13.29, 3.5], [10.63, 9.8, 8.53], [7.13, 3.72, 2.12], [9.33, 13.29, 10.09], [7.88, 6.26, 8.5], [1.33, 10.22, 3.03], [11.68, 2.3, 9.39], [4.47, 13.56, 13.84], [2.97, 10.82, 5.71], [10.72, 7.6, 1.4], [4.96, 4.01, 9.08], [8.69, 1.62, 0.16], [13.13, 8.68, 5.8], [8.93, 1.98, 5.31], [7.86, 13.65, 13.85], [2.9, 2.93, 11.84], [0.84, 12.67, 0.56], [2.35, 12.85, 11.1], [3.22, 8.09, 0.83], [10.92, 11.47, 0.6], [11.26, 7.76, 11.5], [3.72, 7.14, 4.49], [11.13, 4.12, 12.77], [3.5, 4.39, 1.33], [3.49, 10.05, 13.74], [4.26, 2.83, 4.59], [6.39, 0.66, 7.87], [10.93, 4.41, 8.67]]}}, "density": {"method": "The volume that VASP's r²SCAN+rVV10 gave after the learned potential's quench.", "known_error": "It was about 4% under the measured density in 32 chalcogenide glasses and films.", "g_per_cm3": 5.35}, "thermal_conductivity": {"method": "Calculated by the harmonic theory of Allen and Feldman, in r²SCAN+rVV10 without spin, by our plane-wave PAW DFT code. That relaxed the cell's atoms again at its volume, to 0.003 eV/Å, and found its force constants by perturbation theory, at 420 eV and Γ. They were interpolated to 4×4×4 wavevectors. The long-ranged forces of the Born charges are left out in this cell, where the filled and empty levels at that k-point, which may be a defect's, lie within 0.5 eV, and the levels there are smeared by 0.05 eV. A mode's diffusivity sums its couplings to the others by the heat flux, and we gave that sum's delta function a Gaussian's standard deviation of 0.33 meV, which is four spacings of the lower half of the modes. The modes have Bose–Einstein statistics, and the structure is frozen at every temperature. Anharmonicity, the long free paths of sound waves, any electrons' heat and a film's interfaces are left out.", "known_error": "It usually reads low, and it failed its check on changes. For about 35 chalcogenide glasses and films at room temperature, it gave a median of about 0.75 of the measured value, and 0.6 to 1.15 for eight in ten. Most bulk selenides read about 0.7, as did Ge₂Sb₂Te₅, the best-measured film, while one laboratory's films and two Te-rich glasses mostly read high. It followed the changes among bulk Ge–Ga–Se glasses, but among like tellurides it did worse than assuming none. Other temperatures are unchecked, and many such glasses soften or crystallise below 600 K.", "cautions": ["Some of these results are doubtful; see the notes after them."], "at_300_k_w_per_m_k": 0.178, "along_x_y_and_z_at_300_k_w_per_m_k": [0.169, 0.201, 0.165], "by_temperature_w_per_m_k": {"100 K": 0.165, "150 K": 0.173, "200 K": 0.176, "250 K": 0.177, "300 K": 0.178, "400 K": 0.179, "500 K": 0.179, "600 K": 0.18}, "notes_on_the_results": {"cautions": ["In this cell, some interpolated modes away from Γ are imaginary, and are left out."]}}, "run_times": ["r²SCAN+rVV10 relaxation, perturbation theory and Allen–Feldman sums in our DFT code (100 atoms): 3,891 s on 16 vCPUs (AMD EPYC)."]}